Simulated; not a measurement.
{"formula": "CaMgPb", "space_group": "Pnma", "property": "optical response and colour of a metal", "method": {"name": "r²SCAN", "program": "dft", "known_error": "In our tests on 21 metals, its reflectance near 633 nm missed the measured one by 4 percentage points in the median, but by 19 to 28 in copper, TiN and AuAl₂, and in an earlier test by 38 in VN."}, "notes": ["The spectrum is that of independent particles, without local fields or spin–orbit coupling. The free electrons' damping isn't calculated, but taken as 0.1 eV. The transitions between bands are smeared by 0.1 eV, and their lifetimes, which would smooth peaks and dips, are left out.", "A reflectance is a flat surface's at normal incidence, and the colour is that of its mirror reflection in daylight. They and ε are means over polarisations. The film is free-standing and has that mean ε, and the sunlight is AM1.5G. The sphere is far smaller than the wavelength, and a value for a range is a mean over photon energy."], "caution": "Some of these results are doubtful; see the notes after them.", "structure": {"cell": {"a": 7.933, "b": 4.728, "c": 8.878}, "sites": [["Ca", "4c", 0.021, 0.25, 0.1828], ["Mg", "4c", 0.1406, 0.25, 0.561], ["Pb", "4c", 0.2629, 0.25, 0.8825]], "relaxed_in": "r²SCAN", "starting_structure": "a calculated one from the Materials Project"}, "values": {"unscreened_plasma_energy_of_free_electrons_eV": null, "polarisation_of_plasmon_and_onset": "none, as they are those of the mean ε", "lowest_plasmon_eV": null, "interband_onset_eV": null, "reflectance_percent": {"450 nm": 61, "550 nm": 63, "633 nm": 56, "650 nm": 56}, "permittivity_at_633_nm": {"ε1": 19, "ε2": 31}, "interband_ε2": {"0.5 eV": 1.5, "0.75 eV": 2.0, "1 eV": 2.9, "1.25 eV": 7.9, "1.5 eV": 17, "2 eV": 32, "3 eV": 18, "5 eV": 5.6}, "colour_CIELAB": {"L*": 83, "a*": -4, "b*": -1, "C*": 4}, "sunlight_absorbed_by_an_opaque_piece_percent": 45, "daylight_through_a_10_nm_film_percent": 11, "width_of_hyperbolic_range_eV": 0.0, "absorption_of_a_small_sphere_in_water_um2_per_um3": {"400 to 700 nm": 9.3, "700 to 1350 nm": 1.2}, "mean_interband_ε2_from_800_to_2500_nm": 6.0}, "ground_state": {"method": "r²SCAN", "program": "dft", "energy_above_hull_meV_per_atom": 0, "magnetic_order": "none"}, "notes_on_the_results": {"notes": ["In this method it is a semimetal, whose few free carriers depend on how the Fermi level is smeared. Their plasma energy comes out about 0.5 eV (0.6 along a, 0.5 along b and 0.5 along c), which is too rough to count as a value, and the plasmon gets none either.", "Up to 8 eV, the mean ε₂ of the transitions between bands has a local peak of 41 at 2.2 eV. It is already over 1 at 0.3 eV, the lowest energy that is looked at, so no onset is given.", "At 633 nm, depending on the polarisation, it reflects 54% along a, 55% along b and 59% along c, a contrast of 5 points.", "The absorption of a small sphere of it in water has no strong, clear peak between 0.5 and 5 eV, but rises to 95 μm² per μm³ by 5 eV. The sphere's plasmon needs ε₁ near −3.5 and a small ε₂.", "From 2.20 eV to 2.61 eV, ε₁ is negative for one polarisation and positive for another. But to count as hyperbolic it has to be larger in size than ε₂ in both, and no such range is 0.05 eV wide. Within that stretch it comes nearest at 2.28 eV, where ε is 5.8 + 41i along a, 7.8 + 32i along b and −11 + 44i along c.", "The remaining notes are on the crystal's structure and ground state.", "The ground state's bands, in r²SCAN, touch or overlap only slightly, and that functional can close a real gap.", "Spin–orbit coupling takes the ground state's density of states at the Fermi level from 0.04 to 0.13 per eV per atom."]}, "run_times": {"this_property": ["r²SCAN single point with independent-particle optics (12 atoms, 200 k-points, 111 empty bands): 41 min on 4 vCPUs (AMD EPYC)."]}}